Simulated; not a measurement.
{"formula": "MnCu7", "space_group": "Fm-3m", "property": "Raman spectrum", "method": {"name": "harmonic modes at Γ, from force constants by displacements in r²SCAN", "program": "The DFT code, with our own scripts for the modes and their symmetries", "known_error": "In our tests on 8 metals, half of 23 measured Raman lines were met within 2.1%, but three were 13 to 15% off."}, "notes": ["The magnetic order has less symmetry than the atoms, and the modes are averaged over its domains, so any splitting that it causes is left out.", "Scattering by magnons is left out.", "The k-points can move a metal's low modes far: in our tests a denser mesh raised one by half in one metal, and made a large imaginary one real in another.", "The remaining notes are on the crystal's structure and ground state.", "r²SCAN can give a metal moments that are too large, or that the real one lacks, and can choose the wrong order."], "caution": "The crystal's structure or ground state is in some doubt; see the notes after the results.", "structure": {"cell": {"a": 7.248}, "sites": [["Mn", "4a", 0, 0, 0], ["Cu", "4b", 0.5, 0.5, 0.5], ["Cu", "24d", 0, 0.25, 0.25]], "relaxed_in": "r²SCAN", "starting_structure": "an ordered model of a disordered alloy, made by putting other elements into a structure from the Materials Project or the Crystallography Open Database and relaxing it with the learned potential PET-OMat"}, "values": {"lines_allowed_by_symmetry": 0, "strongest_line_cm-1": null, "strongest_line_percent_of_area": null, "strongest_line_efficiency_1e-9_per_cm_per_sr": 0, "total_efficiency_1e-9_per_cm_per_sr": 0, "lines": [], "optical_modes_by_where_symmetry_allows_them": {"infrared": "4T1u", "neither Raman nor infrared": "A2u + Eu + 2T2u"}}, "ground_state": {"method": "r²SCAN", "program": "dft", "energy_above_hull_meV_per_atom": 37, "magnetic_order": "antiferromagnetic"}, "notes_on_the_results": {"notes": ["There is no first-order Raman line. Weaker scattering by pairs of phonons isn't calculated.", "A separate calculation of its harmonic spectrum, by frozen waves, found no imaginary mode at its own wavevectors.", "The remaining notes are on the crystal's structure and ground state.", "In its magnetic order, a distortion strains the crystal by up to 0.5%, which is averaged out in the structure that is given."]}, "run_times": {"this_property": ["r²SCAN finite-difference Γ-point phonons with their ground state (16 atoms, 490 k-points, spin-polarised): 24 min on 16 vCPUs (AMD EPYC)."]}}